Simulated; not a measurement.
{"series": "Permittivity and gap: perovskite LaScO₃, as a (hkl) film at 0% biaxial strain", "what_changes": "the film's plane", "about": "These values are gathered from the members' own records, and the series may have further members that aren't given here. A pair of members is compared in the methods that have both. The methods disagree on it if two put it in opposite orders, each by more than any stated margin, and it's otherwise too close to tell if one is within that margin. Signs are counted likewise. A percentage is null where the mean size is within the margin. Agreement between methods doesn't show that they're right.", "quantities": [{"quantity": "1000 over the static permittivity normal to the film", "methods_and_checks": ["DFT in VASP at 0 K, in small ordered cells, from structures that the learned potential PET-MAD proposed. Each functional has its own relaxations. A ferroelectric cell's permittivity is that of one frozen domain. So a dopant or strain that makes it more polar can lower it here, and yet raise it at room temperature, by bringing the Curie point nearer. No such permittivity has a check against measurements. Of the checks against measurements that bear on such cells, r²SCAN+rVV10 passed 2 and missed 1, as the members' records say."], "members": [{"member": "(001)", "r²SCAN+rVV10": 33.7, "PBEsol": 32.2, "LDA": 34.0}, {"member": "(110)", "r²SCAN+rVV10": 33.4, "PBEsol": 31.2, "LDA": 33.0}, {"member": "(111)", "note": "Its own record lists a doubt.", "r²SCAN+rVV10": 33.7, "PBEsol": 32.0, "LDA": 34.0}], "agreement": {"margin": 0.5, "all methods": {"on_each_member's_sign": {"agree": 3, "disagree": 0}, "on_each_pair's_order": {"agree": 0, "disagree": 0, "too_close_to_tell": 3}}, "PBEsol against r²SCAN+rVV10": {"on_each_member's_sign": {"agree": 3, "disagree": 0}, "on_each_pair's_order": {"agree": 0, "disagree": 0, "too_close_to_tell": 3}, "mean_difference": -1.8, "mean_absolute_difference_as_percent_of_the_mean_size": 5.4, "mean_absolute_difference_in_changes_between_members_as_percent_of_their_mean_size": null}, "LDA against r²SCAN+rVV10": {"on_each_member's_sign": {"agree": 3, "disagree": 0}, "on_each_pair's_order": {"agree": 0, "disagree": 0, "too_close_to_tell": 3}, "mean_difference": 0.0667, "mean_absolute_difference_as_percent_of_the_mean_size": 1.0, "mean_absolute_difference_in_changes_between_members_as_percent_of_their_mean_size": null}}}, {"quantity": "1000 over the mean static permittivity", "methods_and_checks": ["DFT in VASP at 0 K, in small ordered cells, from structures that the learned potential PET-MAD proposed. Each functional has its own relaxations. A ferroelectric cell's permittivity is that of one frozen domain. So a dopant or strain that makes it more polar can lower it here, and yet raise it at room temperature, by bringing the Curie point nearer. No such permittivity has a check against measurements. Of the checks against measurements that bear on such cells, r²SCAN+rVV10 passed 2 and missed 1, as the members' records say."], "members": [{"member": "(001)", "r²SCAN+rVV10": 33.6, "PBEsol": 31.6, "LDA": 33.4}, {"member": "(110)", "r²SCAN+rVV10": 33.4, "PBEsol": 31.5, "LDA": 33.3}, {"member": "(111)", "note": "Its own record lists a doubt.", "r²SCAN+rVV10": 32.9, "PBEsol": 30.8, "LDA": 33.0}], "agreement": {"margin": 0.5, "all methods": {"on_each_member's_sign": {"agree": 3, "disagree": 0}, "on_each_pair's_order": {"agree": 0, "disagree": 0, "too_close_to_tell": 3}}, "PBEsol against r²SCAN+rVV10": {"on_each_member's_sign": {"agree": 3, "disagree": 0}, "on_each_pair's_order": {"agree": 1, "disagree": 0, "too_close_to_tell": 2}, "mean_difference": -2.0, "mean_absolute_difference_as_percent_of_the_mean_size": 6.0, "mean_absolute_difference_in_changes_between_members_as_percent_of_their_mean_size": null}, "LDA against r²SCAN+rVV10": {"on_each_member's_sign": {"agree": 3, "disagree": 0}, "on_each_pair's_order": {"agree": 0, "disagree": 0, "too_close_to_tell": 3}, "mean_difference": -0.0667, "mean_absolute_difference_as_percent_of_the_mean_size": 0.4, "mean_absolute_difference_in_changes_between_members_as_percent_of_their_mean_size": null}}}, {"quantity": "the permittivity between fields of ±1 MV/cm normal to the film", "methods_and_checks": ["DFT in VASP at 0 K, in small ordered cells, from structures that the learned potential PET-MAD proposed. Each functional has its own relaxations. For such cells it has no check against measurements."], "members": [{"member": "(001)", "r²SCAN+rVV10": 29.5, "PBEsol": 31.2, "LDA": 29.5}, {"member": "(110)", "r²SCAN+rVV10": 29.9, "PBEsol": 32.4, "LDA": 30.3}, {"member": "(111)", "note": "Its own record lists a doubt.", "r²SCAN+rVV10": 29.6, "PBEsol": 31.4, "LDA": 29.5}], "agreement": {"margin": 0.9, "all methods": {"on_each_member's_sign": {"agree": 3, "disagree": 0}, "on_each_pair's_order": {"agree": 0, "disagree": 0, "too_close_to_tell": 3}}, "PBEsol against r²SCAN+rVV10": {"on_each_member's_sign": {"agree": 3, "disagree": 0}, "on_each_pair's_order": {"agree": 0, "disagree": 0, "too_close_to_tell": 3}, "mean_difference": 2.0, "mean_absolute_difference_as_percent_of_the_mean_size": 6.7, "mean_absolute_difference_in_changes_between_members_as_percent_of_their_mean_size": null}, "LDA against r²SCAN+rVV10": {"on_each_member's_sign": {"agree": 3, "disagree": 0}, "on_each_pair's_order": {"agree": 0, "disagree": 0, "too_close_to_tell": 3}, "mean_difference": 0.1, "mean_absolute_difference_as_percent_of_the_mean_size": 0.6, "mean_absolute_difference_in_changes_between_members_as_percent_of_their_mean_size": null}}}, {"quantity": "the gap, in eV", "methods_and_checks": ["DFT in VASP at 0 K, in small ordered cells, from structures that the learned potential PET-MAD proposed. Each functional has its own relaxations, but for the hybrids and any G₀W₀, which are on the r²SCAN+rVV10 structures. Of the checks against measurements that bear on such cells, HSE06 passed 1 and missed none, as the members' records say."], "members": [{"member": "(001)", "r²SCAN+rVV10": 4.51, "PBEsol": 3.93, "LDA": 3.89, "HSE06": 5.87, "dielectric-dependent hybrid": 6.07}, {"member": "(110)", "r²SCAN+rVV10": 4.47, "PBEsol": 3.9, "LDA": 3.86, "HSE06": 5.84, "dielectric-dependent hybrid": 6.03}, {"member": "(111)", "note": "Its own record lists a doubt.", "r²SCAN+rVV10": 4.46, "PBEsol": 3.88, "LDA": 3.85, "HSE06": 5.82, "dielectric-dependent hybrid": 6.02}], "agreement": {"margin": 0.02, "all methods": {"on_each_member's_sign": {"agree": 3, "disagree": 0}, "on_each_pair's_order": {"agree": 2, "disagree": 0, "too_close_to_tell": 1}}, "PBEsol against r²SCAN+rVV10": {"on_each_member's_sign": {"agree": 3, "disagree": 0}, "on_each_pair's_order": {"agree": 2, "disagree": 0, "too_close_to_tell": 1}, "mean_difference": -0.577, "mean_absolute_difference_as_percent_of_the_mean_size": 12.9, "mean_absolute_difference_in_changes_between_members_as_percent_of_their_mean_size": 20.0}, "LDA against r²SCAN+rVV10": {"on_each_member's_sign": {"agree": 3, "disagree": 0}, "on_each_pair's_order": {"agree": 2, "disagree": 0, "too_close_to_tell": 1}, "mean_difference": -0.613, "mean_absolute_difference_as_percent_of_the_mean_size": 13.7, "mean_absolute_difference_in_changes_between_members_as_percent_of_their_mean_size": 20.0}, "HSE06 against r²SCAN+rVV10": {"on_each_member's_sign": {"agree": 3, "disagree": 0}, "on_each_pair's_order": {"agree": 2, "disagree": 0, "too_close_to_tell": 1}, "mean_difference": 1.36, "mean_absolute_difference_as_percent_of_the_mean_size": 30.4, "mean_absolute_difference_in_changes_between_members_as_percent_of_their_mean_size": 20.0}, "dielectric-dependent hybrid against r²SCAN+rVV10": {"on_each_member's_sign": {"agree": 3, "disagree": 0}, "on_each_pair's_order": {"agree": 2, "disagree": 0, "too_close_to_tell": 1}, "mean_difference": 1.56, "mean_absolute_difference_as_percent_of_the_mean_size": 34.8, "mean_absolute_difference_in_changes_between_members_as_percent_of_their_mean_size": 0.0}}}]}